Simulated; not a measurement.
{"formula": "NaSbO3", "space_group": "R-3", "property": "phonon spectrum", "method": {"name": "harmonic phonons by finite displacements in r²SCAN", "program": "The DFT code for the forces and phonopy 4.13 for the interpolation, with our own scripts for the force constants and sums", "known_error": "In our tests of r²SCAN on insulators without moments, the highest optical frequency at Γ, without any longitudinal shift, was typically 1.3% from the measured one (91 crystals) and the entropy at 298 K 1.2% (62), with nine in ten within about 6 and 4%, but one soft polar mode was 30% too low."}, "notes": ["The force constants are from frozen waves at 4 distinct wavevectors, on a superlattice that is at least 10 Å across.", "The LO–TO splitting is from Born charges and ε∞ found by perturbation theory with r²SCAN.", "The optical frequencies at Γ are without the shift of the longitudinal modes.", "The sums over the modes are given whether or not the crystal survives to each temperature, and leave out anharmonicity and thermal expansion.", "An instability between the calculated wavevectors could be missed, as could a weak one to a uniform strain.", "The Debye temperature is that of a Debye spectrum with the same mean frequency, and can lie far from the usual one, which rests on the sound waves.", "The dispersion's lines are in the reciprocal axes of the conventional cell, and run from Γ up to the wave that doubles the primitive cell. A point with * is interpolated, which is least sure for the lowest branches, and can make a real mode imaginary. At ζ = 0 the longitudinal modes have their shift for that direction.", "Wavevectors q are in the reciprocal axes of the conventional cell.", "The values leave out spin–orbit coupling.", "The remaining notes are on the crystal's structure and ground state.", "The gap in r²SCAN is typically 20 to 30% too narrow, by our tests."], "caution": "The crystal's structure or ground state is in some doubt; see the notes after the results.", "structure": {"cell": {"a": 5.313, "c": 15.901}, "sites": [["Na", "6c", 0, 0, 0.1396], ["Sb", "6c", 0, 0, 0.3393], ["O", "18f", 0.0102, 0.3881, 0.9295]], "relaxed_in": "r²SCAN", "starting_structure": "a measured one from the Crystallography Open Database"}, "values": {"has_imaginary_modes": false, "highest_frequency_cm-1": 693, "optical_frequencies_at_gamma_cm-1": [156, 180, 180, 197, 203, 203, 205, 232, 232, 296, 303, 312, 312, 318, 318, 490, 490, 509, 509, 556, 556, 580, 601, 652, 657, 657, 661], "highest_longitudinal_frequency_at_gamma_cm-1": 693, "frequencies_at_zone_boundary_cm-1": {"q = (0, 0, 3/2)": [49, 49, 95, 156, 156, 156, 184, 217, 217, 237, 237, 255, 286, 305, 314, 314, 315, 315, 495, 495, 499, 499, 562, 562, 598, 650, 654, 656, 656, 682], "q = (1/2, 0, 1/2)": [74, 91, 109, 155, 163, 168, 191, 200, 205, 222, 241, 244, 256, 282, 292, 292, 346, 384, 492, 503, 540, 547, 561, 570, 583, 642, 654, 658, 666, 679], "q = (0, 1/2, 1)": [76, 95, 120, 150, 152, 181, 193, 197, 200, 213, 233, 242, 259, 276, 300, 301, 352, 374, 491, 499, 542, 554, 557, 575, 599, 641, 647, 656, 667, 668]}, "dispersion_cm-1": {"(ζ, 0, 0)": {"ζ = 0": [0, 0, 0, 156, 180, 186, 197, 203, 203, 205, 232, 232, 296, 303, 312, 312, 318, 368, 490, 490, 509, 537, 556, 580, 601, 652, 657, 657, 661, 693], "ζ = 3/4*": [61, 76, 118, 140, 158, 165, 191, 196, 210, 222, 239, 245, 285, 289, 295, 303, 333, 367, 489, 501, 521, 529, 562, 578, 603, 633, 654, 655, 660, 678], "ζ = 3/2": [76, 95, 120, 150, 152, 181, 193, 197, 200, 213, 233, 242, 259, 276, 300, 301, 352, 374, 491, 499, 542, 554, 557, 575, 599, 641, 647, 656, 667, 668]}, "(ζ, ζ, 0)": {"ζ = 0": [0, 0, 0, 156, 180, 186, 197, 203, 203, 205, 232, 232, 296, 303, 312, 312, 318, 368, 490, 490, 509, 537, 556, 580, 601, 652, 657, 657, 661, 693], "ζ = 1/3*": [103, 105, 126, 138, 157, 159, 186, 195, 199, 227, 230, 242, 265, 276, 296, 317, 324, 386, 475, 528, 541, 548, 562, 574, 585, 644, 648, 659, 666, 670], "ζ = 1/2": [76, 95, 120, 150, 152, 181, 193, 197, 200, 213, 233, 242, 259, 276, 300, 301, 352, 374, 491, 499, 542, 554, 557, 575, 599, 641, 647, 656, 667, 668]}, "(0, 0, ζ)": {"ζ = 0": [0, 0, 0, 156, 180, 180, 203, 203, 205, 232, 232, 251, 297, 303, 312, 312, 318, 318, 490, 490, 509, 509, 556, 556, 601, 648, 652, 657, 657, 682], "ζ = 3/4*": [34, 34, 65, 156, 166, 166, 195, 213, 213, 235, 235, 252, 292, 304, 312, 312, 317, 317, 491, 491, 505, 505, 559, 559, 600, 649, 654, 656, 656, 682], "ζ = 3/2": [49, 49, 95, 156, 156, 156, 184, 217, 217, 237, 237, 255, 286, 305, 314, 314, 315, 315, 495, 495, 499, 499, 562, 562, 598, 650, 654, 656, 656, 682]}}, "density_of_states": {"bin_width_cm-1": 40, "percent_of_modes": [0, 3, 5, 8, 10, 11, 7, 10, 4, 3, 0, 1, 6, 7, 8, 2, 15, 1]}, "mean_frequency_cm-1": 366, "mean_frequency_by_element_cm-1": {"Na": 196, "Sb": 238, "O": 465}, "debye_temperature_of_the_mean_frequency_K": 702, "widest_gap_cm-1": 88, "branch_groups": [{"branches": 18, "range_cm-1": [0, 387], "kinetic_energy_percent": {"O": 38, "Na": 33, "Sb": 29}}, {"branches": 12, "range_cm-1": [475, 693], "kinetic_energy_percent": {"O": 93}}], "zero_point_energy_meV_per_atom": 68.1, "vibrational_free_energy_meV_per_atom": {"50 K": 68, "100 K": 67, "200 K": 58, "298 K": 42, "600 K": -42, "1000 K": -209}, "vibrational_entropy_J_per_K_mol_atoms": {"50 K": 1.1, "100 K": 4.5, "200 K": 12.1, "298 K": 18.9, "600 K": 33.7, "1000 K": 45.9}, "isochoric_heat_capacity_J_per_K_mol_atoms": {"50 K": 2.5, "100 K": 7.6, "200 K": 14.8, "298 K": 18.8, "600 K": 23.0, "1000 K": 24.2}, "isochoric_specific_heat_at_298_K_J_per_g_K": 0.489, "mean_on_site_force_constant_N_per_m": {"Na": 56, "Sb": 597, "O": 233}, "rms_displacement_along_one_axis_at_298_K_Å": {"Na": 0.108, "Sb": 0.069, "O": 0.087}, "rms_displacement_along_one_axis_at_0_K_Å": {"Na": 0.064, "Sb": 0.031, "O": 0.055}, "rms_displacement_by_axis_at_298_K_Å": {"Na": {"c": 0.105, "perpendicular to c": 0.109}, "Sb": {"c": 0.079, "perpendicular to c": 0.063}, "O": {"c": 0.091, "perpendicular to c": 0.085}}}, "ground_state": {"method": "r²SCAN", "program": "dft", "energy_above_hull_meV_per_atom": 0, "magnetic_order": "none"}, "notes_on_the_results": {"notes": ["The zone's boundary is listed only where a wave doubles the cell. The softest mode there has 71% of its kinetic energy on Sb and 25% on O, and moves the atoms mostly perpendicular to c.", "The remaining notes are on the crystal's structure and ground state.", "Learned potentials relaxed some other structures of this formula and put them higher, and DFT didn't calculate them, so one may still be lower."]}, "run_times": {"this_property": ["r²SCAN single point, 11 runs (10 atoms, 128 k-points): 8 to 16 s each on 4 vCPUs (AMD EPYC), summing to 2.7 min.", "r²SCAN single point, 37 runs (20 atoms, 64 k-points): 7 to 13 s each on 16 vCPUs (AMD EPYC), summing to 6.1 min.", "r²SCAN DFPT permittivity and Born charges with their ground state (10 atoms, 81 k-points, further k-points of its own for the field's response): 9 s on 16 vCPUs (AMD EPYC).", "phonopy, phonon spectrum and thermal properties from given force constants (10 atoms): 6 s on 4 vCPUs (AMD EPYC).", "phonopy, phonon density of states from given force constants (10 atoms): 4 s on 4 vCPUs (AMD EPYC).", "phonopy, phonon dispersion from given force constants (10 atoms): 2 s on 4 vCPUs (AMD EPYC).", "Together these used 1.9 vCPU-hours."]}}